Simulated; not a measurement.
{"film": "amorphous In–Ga–Zn oxide (In:Ga:Zn = 10:1:1)", "defect": "an added O₂ molecule", "series": "O₂ molecules in amorphous In–Ga–Zn oxide (In:Ga:Zn = 10:1:1), from site to site", "method": "Plane-wave PAW DFT in our DFT code, at the one k-point (¼, ¼, ¼) and at the film's own fixed lattice. r²SCAN found the structures, with the middle of a smooth cutoff at 330 eV in the searches and then at 540 eV. HSE06, DD-PBE0 and HISS are single points at those structures, at 510 eV. DD-PBE0 has 1/ε∞ = 0.25 of exact exchange, by the film's calculated ε∞, and HISS is a double range-separated hybrid. An even number of electrons was relaxed without spin, and then tested for a lower magnetic state in r²SCAN, but not in the hybrids. \"HSE06, relaxed\" is no single point, but has each structure converged again in HSE06. At each charge DFT relaxed starting structures about the site. Where a first round of those gave a form of the wanted sort, with an even number of electrons, a learned potential proposed more. The lowest form of that sort was taken, which needn't be the lowest in the cell. Where hops were searched, it then settled, step by step, into any lower minimum that it reaches with its charge kept, either over less than 0.2 eV or, if that minimum is no hop away, by a way no higher than its lowest hop. The film wasn't annealed about it. The two added O stay bonded: as a molecule at 0, a superoxide at −1 and a peroxide at −2. Unlike other even forms, the molecule was relaxed with spin, as a triplet, and has to keep at least 1.4 of its spin of 2 on its own atoms. Two separate added O may lie lower, and so may the charge −4, as two oxide ions. The first starts lay within about 3.5 Å of the chosen O, and were followed wherever they relaxed to. No dispersion correction was added, which would lower a molecule's energy in the film. Its turning and rattling are treated as harmonic vibrations, which is crude in a wide void. A formation energy has the Fermi level at the same method's conduction edge, counts O from ½O₂ at rest, and has Kumagai and Oba's correction for a charge's images. A level (q/q′) is the Fermi level at which those charges' lowest forms tie. Unless they say otherwise, levels are counted from the same method's conduction edge in the perfect cell, with its atoms at rest, so a positive one is in the band. The valence edge is that cell's highest filled level, and a level under it means that the holes would rather be in the band. Two charges' forms may lie at different places, and what is calculated from both then includes the energy of that move. The edges are from a 2×2×2 mesh through Γ. Electrons that spread over more than a quarter of the atoms are the band's, and give no value. Atoms' charges and spins, lengths and harmonic wavenumbers are r²SCAN's, the last with all but the defect's own atoms held. A free energy adds the ideal gases, those atoms' modes and an O₂'s spin states, less the chosen O's three modes for each O of the film that those atoms include or replace, and no other change in the film's vibrations or edges. To see whether the glass itself had relaxed, each of r²SCAN's forms was undone and relaxed, which can miss a gain. A form one hop away wasn't, and may include one. It's the end of a hop that was recorded, and others may end lower. In, Ga and Zn count as bonded to O, F or N within 2.65, 2.35 and 2.5 Å, and to Cl within 0.35 more. Two anions are bonded within 2.1 Å, or 2.3 with Cl. A metal's count of O leaves out an added O₂. Its bond to O is broken or made if it passes that length by 0.15 Å on both sides. Coordinates are in Å from the middle of the defect's anions, or from the O that has most of a lone hole, as are a form's distances to the chosen site and to other forms. The film's change leaves out any atom that is added or taken out, with its bonds.", "film's_making": "The film is modelled by 7 cubic, periodic and stoichiometric cells of 177 atoms, with no surface and no hydrogen of their own. A learned potential cooled each from a melt, at 30 K/ps from 1,900 to 700 K, at no pressure. Most compositions were cooled more slowly, but those like this one then tend to crystallise. 1 more of this film's cells was dropped for beginning to crystallise. r²SCAN relaxed the cells to zero pressure, though a cube keeps a shear stress of about 1 GPa, and aged them: it put a vacancy (neutral, and +2) or a proton at each O, or a hydride beside each metal atom, relaxed, undid that and relaxed again, and kept any form that was over 0.04 eV lower with no O–O or metal–metal bond. A wider search can still find lower ones. A sputtered or ALD film isn't made so, and its structure may differ.", "known_errors": "At 30 sites of ten such defects in three compositions, r²SCAN's search was repeated with up to twice the starts and other random shakes. Of their 55 forms, 51 kept their energy within 0.05 eV. The other four differed by 0.3 to 0.5 eV (20 to 35% of r²SCAN's mean gap), two each way, so a search can miss a lower form. In cells four times as large, relaxed again in r²SCAN at the lower cutoff and with no new search, 55 formation energies moved by 0.13 eV, and 39 levels by 0.12 (root mean squares; both about 9% of that gap). Those of charged added O, of two holes and of two trapped electrons moved by up to 0.5. At the same structures, 16 r²SCAN levels differed in VASP by 0.04 eV, and 47 formation energies by 0.08 (root mean squares; 3 and 6% of that gap). From each method's conduction edge, 27 two-electron levels of added O, and of N, F or Cl in an O's place, lay on average 0.60 eV higher in r²SCAN than in the RPA with G₀W₀'s edge, and 0.42 higher in HSE06 (20 and 14% of G₀W₀'s gap). DD-PBE0's and HISS's differed from the RPA's by 2 and 4% of it (root mean squares).", "lab_check": "No energy or level of this defect in an amorphous film was compared with a measurement, so those and their trends with composition are unchecked. We found no sound measured energy of a peroxide of In, Ga or Zn. In crystals, the enthalpies of making Li₂O₂, SrO₂ and BaO₂ from their metals' oxides and O₂ were compared with measured ones, at 298 K and with r²SCAN's harmonic modes. HSE06's were too high by 0.29 eV for each added O (a root mean square; 49% of their size), which misses our bar of 0.2 eV, DD-PBE0's by 49%, HISS's by 41% and r²SCAN's by 27%. HSE06's changes between metals were off by 17% of the measured changes, within our bar of 50%. HSE06's gap of amorphous InGaZnO₄ is 21% under measured ones, and DD-PBE0's and HISS's are 8 to 9% over.", "cell": {"atoms": "In60 Ga6 Zn6 O105", "side_Å": 13.34, "film's_density_g/cm³": 6.57}, "site": "cell 1, site 138, an O that was chosen beside its cell's widest void", "cell's_gap_eV": {"r²SCAN": 1.03, "HSE06": 2.08, "DD-PBE0": 2.76, "HISS": 2.98, "HSE06, relaxed": 2.15}, "calculated_static_permittivity_in_the_correction": 14.6, "charges": [{"charge": "0", "starting_structures": "28, of which 2 shared their charge with a band, or had another spin on the molecule", "it_is": "a triplet O₂ molecule", "bonds": ["O–O at 1.216 Å"], "its_anions": [{"atom": "O", "its_metals_(and_how_many_O_each_has)": "Zn at 2.32 Å (4 O)", "Bader_charge_e": -0.08, "spin": 0.89}, {"atom": "O", "its_metals_(and_how_many_O_each_has)": "none", "Bader_charge_e": -0.08, "spin": 0.89}], "from_the_chosen_site_Å": 2.99, "film's_change": {"furthest_move": "O by 0.14 Å"}, "atoms_within_3.5_Å_xyz": "O 0.17 -0.50 -0.31; O -0.17 0.50 0.31; Zn -1.21 -2.36 -0.27; O -1.98 1.59 -1.39; O -2.47 -1.41 0.76; O 2.55 0.86 -1.25; O 0.53 -0.86 2.84; In 1.80 2.53 -0.31; O 0.15 -0.33 -3.11; In -1.75 -0.62 2.52; O 1.89 1.99 1.77; O 2.39 -2.26 -0.01; O -0.01 3.38 0.53; In 3.46 -0.42 0.12", "its_own_atoms'_wavenumbers_cm⁻¹": [1487, 212, 160, 150, 109, 95], "formation_energy_eV": {"r²SCAN": 0.16, "HSE06": 0.62, "DD-PBE0": 0.61, "HISS": 0.55, "HSE06, relaxed": 0.59}, "to_add_for_a_free_energy_eV": {"against": "0.2 bar of O₂", "100 °C": 0.62, "250 °C": 0.84}}, {"charge": "−1", "starting_structures": "14, of which 2 shared their charge with a band, or had another spin on the molecule", "it_is": "a superoxide ion", "bonds": ["O–O at 1.329 Å"], "its_anions": [{"atom": "O", "its_metals_(and_how_many_O_each_has)": "Zn at 2.08 Å (4 O)", "Bader_charge_e": -0.37, "spin": 0.49}, {"atom": "O", "its_metals_(and_how_many_O_each_has)": "In at 2.38 Å (5 O), In at 2.64 Å (5 O)", "Bader_charge_e": -0.42, "spin": 0.45}], "from_the_chosen_site_Å": 3.74, "film's_change": {"furthest_move": "O by 1.26 Å", "move_over_0.5_Å": "3 O", "bonds_made": "3 In–O"}, "its_own_atoms'_wavenumbers_cm⁻¹": [1161, 387, 268, 200, 156, 106], "highest_filled_Kohn–Sham_level,_where_it's_over_the_valence_edge_and_lies_at_the_defect,_from_the_conduction_edge_eV": {"r²SCAN": -0.56, "HSE06": -1.66, "DD-PBE0": -2.36, "HISS": -2.68}, "formation_energy_eV": {"r²SCAN": -0.04, "HSE06": 0.31, "DD-PBE0": -0.01, "HISS": -0.16}, "of_which_the_images'_correction_in_r²SCAN_eV": 0.06, "to_add_for_a_free_energy_eV": {"against": "0.2 bar of O₂", "100 °C": 0.67}}, {"charge": "−2", "starting_structures": "40", "it_is": "a peroxide ion", "bonds": ["O–O at 1.481 Å"], "its_anions": [{"atom": "O", "its_metals_(and_how_many_O_each_has)": "In at 2.22 Å (4 O), In at 2.35 Å (5 O)", "Bader_charge_e": -0.73}, {"atom": "O", "its_metals_(and_how_many_O_each_has)": "Zn at 1.99 Å (4 O), In at 2.31 Å (5 O)", "Bader_charge_e": -0.67}], "from_the_chosen_site_Å": 3.71, "film's_change": {"furthest_move": "O by 1.46 Å", "move_over_0.5_Å": "4 O", "bonds_broken": "2 In–O", "bonds_made": "3 In–O"}, "atoms_within_3.5_Å_xyz": "O -0.41 0.42 -0.45; O 0.41 -0.42 0.45; Zn 0.20 -2.33 -0.08; In -0.01 0.74 -2.61; In -0.40 -0.88 2.56; In -2.52 1.45 -0.39; O -1.33 -2.43 1.33; Ga -0.08 3.12 -0.45; O -1.12 2.38 -1.85; O -1.33 -2.50 -1.57; O 1.60 -0.61 -2.80; O -1.47 2.89 0.72; O -0.19 1.15 3.12; O 1.35 3.12 0.70; O 1.62 2.19 -2.16", "its_own_atoms'_wavenumbers_cm⁻¹": [858, 444, 377, 308, 251, 164], "highest_filled_Kohn–Sham_level,_where_it's_over_the_valence_edge_and_lies_at_the_defect,_from_the_conduction_edge_eV": {"r²SCAN": -0.12, "HSE06": -1.18, "DD-PBE0": -1.87, "HISS": -2.17, "HSE06, relaxed": -1.13}, "formation_energy_eV": {"r²SCAN": 0.18, "HSE06": 0.37, "DD-PBE0": -0.25, "HISS": -0.57, "HSE06, relaxed": 0.24}, "of_which_the_images'_correction_in_r²SCAN_eV": 0.33, "to_add_for_a_free_energy_eV": {"against": "0.2 bar of O₂", "100 °C": 0.74}}], "between_the_charges'_forms_in_r²SCAN_Å": {"0 and −1": 1.5, "0 and −2": 1.4, "−1 and −2": 0.2}, "levels_from_the_conduction_edge_eV": {"(0/−2)": {"r²SCAN": 0.01, "HSE06": -0.13, "DD-PBE0": -0.43, "HISS": -0.56, "HSE06, relaxed": -0.17}, "(0/−1)": {"r²SCAN": -0.19, "HSE06": -0.31, "DD-PBE0": -0.62, "HISS": -0.71}, "(−1/−2)": {"r²SCAN": 0.22, "HSE06": 0.06, "DD-PBE0": -0.24, "HISS": -0.41}}, "correlation_energy_U,_the_second_electron's_level_less_the_first's_eV": {"r²SCAN": 0.41, "HSE06": 0.36, "DD-PBE0": 0.38, "HISS": 0.3}, "stablest_of_these_charges_at_the_conduction_edge,_before_any_hop": {"r²SCAN": "−1", "HSE06": "−1", "DD-PBE0": "−2", "HISS": "−2", "HSE06, relaxed": "−2"}, "those_methods_agree_on_it": false, "notes": ["At charge −1, relaxing in HSE06 led to another structure, with a move of 0.6 Å, so that has no value.", "At charge −2, in r²SCAN, the highest filled level lies over the conduction edge or within 0.3 eV of it, so in a larger cell the band may take its electrons."], "note_on_the_runs": "A run of rough relaxations has up to four, with the time of all and the steps of the longest.", "run_times": ["rough r²SCAN relaxations of a search, in our DFT code, 8 runs (177 to 179 atoms): 66 to 2,357 s each on 8 vCPUs (AMD EPYC, AMD EPYC 9755).", "rough r²SCAN relaxations of a search, in our DFT code, 28 runs (177 to 179 atoms): 75 to 1,985 s each on 4 vCPUs (AMD EPYC, Intel Xeon).", "relaxations with a learned potential, and not DFT, 2 runs (179 atoms): 8 to 9 s each on one shared H100.", "r²SCAN relaxation and single point, in our DFT code (179 atoms): 1,451 s on 16 vCPUs (AMD EPYC).", "single points in HSE06, DD-PBE0, HISS, with the search for lower states, in our DFT code, 3 runs (179 atoms): 69 to 259 s each on one H100.", "HSE06 relaxation and single point, in our DFT code, 3 runs (179 atoms): 32 to 87 s each on one H100.", "r²SCAN force constants by finite differences, in our DFT code, 4 runs (177 to 179 atoms): 365 to 1,104 s each on 8 vCPUs (AMD EPYC, AMD EPYC 9755).", "r²SCAN relaxation and single point, in our DFT code, 3 runs (177 to 179 atoms): 193 to 652 s each on 8 vCPUs (AMD EPYC).", "the molecule O₂ in each method, in our DFT code (2 atoms): 82 s on one H200.", "r²SCAN relaxation and single point, in our DFT code (177 atoms): 14 s on one H200.", "single points in HSE06, DD-PBE0, HISS, with the search for lower states, in our DFT code (177 atoms): 46 s on one H200.", "HSE06 relaxation and single point, in our DFT code (177 atoms): 21 s on one H200.", "single points in r²SCAN, HSE06, DD-PBE0, HISS, with the search for lower states, in our DFT code (177 atoms): 138 s on one H200.", "single points in HSE06, with the search for lower states, in our DFT code (177 atoms): 45 s on one H200."]}